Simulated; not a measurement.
{"formula": "TaSeO5", "space_group": "P1", "property": "Bader charges", "method": {"name": "r²SCAN, with Bader's analysis of the density", "program": "our DFT code", "known_error": "In our tests on over 100 crystals, our DFT code's and VASP's mean charges of an element differed by 0.01 e in the median, and by about 0.3 e at most, in perchlorates, where our DFT code's match a calculation with all the electrons."}, "notes": ["Sites are numbered by element in the order of the structure's list, and are given only where an element's atoms differ by 0.05 e or more.", "A Bader charge is not an oxidation state: in a salt it's usually smaller, and in an alloy it also counts how the atoms share the space.", "Our own script averages the atoms' charges, and gives any maximum of the density on a bond between two like atoms of a non-metal or metalloid to those atoms.", "The values leave out spin–orbit coupling.", "The remaining notes are on the crystal's structure and ground state.", "In a wide-gap oxide of Ti, V, Nb, Ta, Mo or W, the gap in r²SCAN is typically 0 to 15% below the measured edge of absorption, by our tests."], "values": {"mean_charges_e": {"Ta": 3.0, "Se": 2.62, "O": -1.13}, "charges_of_unlike_sites_e": {"Ta1": 3.09, "Ta2": 2.92, "Se1": 2.22, "Se2": 3.03, "O1": -1.0, "O2": -1.13, "O3": -1.21, "O4": -1.14, "O5": -1.14, "O6": -1.14, "O7": -1.02, "O8": -1.13, "O9": -1.2, "O10": -1.14}, "mean_basin_volumes_Å3": {"Ta": 10.2, "Se": 12.0, "O": 16.5}}, "structure": {"cell": {"a": 5.283, "b": 6.853, "c": 7.199, "alpha": 104.32, "beta": 111.78, "gamma": 104.52}, "sites": [["Ta", "1a", 0, 0, 0], ["Ta", "1a", 0.4033, 0.5065, 0.5097], ["Se", "1a", 0.4036, 0.1203, 0.7352], ["Se", "1a", 0.5758, 0.8408, 0.2468], ["O", "1a", 0.1109, 0.5727, 0.5155], ["O", "1a", 0.2239, 0.1607, 0.8874], ["O", "1a", 0.229, 0.2152, 0.2868], ["O", "1a", 0.272, 0.833, 0.0527], ["O", "1a", 0.5104, 0.3721, 0.7348], ["O", "1a", 0.4649, 0.6073, 0.276], ["O", "1a", 0.7304, 0.053, 0.4652], ["O", "1a", 0.7217, 0.1501, 0.9455], ["O", "1a", 0.7427, 0.7656, 0.7288], ["O", "1a", 0.789, 0.8129, 0.1313]], "relaxed_in": "r²SCAN", "starting_structure": "a calculated one from the Alexandria database"}, "ground_state": {"method": "r²SCAN", "program": "our DFT code", "energy_above_hull_meV_per_atom": 88, "magnetic_order": "none"}, "notes_on_the_results": {"notes": ["The basins leave out 3% of the cell, where the density is under 0.001 electrons per bohr³."]}, "run_times": {"this_property": ["Our DFT code, r²SCAN single point with Bader charges (14 atoms, 210 k-points): 19 s on 16 vCPUs (AMD EPYC)."]}}